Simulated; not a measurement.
{"formula": "Y2UPuO8", "space_group": "Pmmm", "property": "magnetic ground state among collinear orders", "method": {"name": "r²SCAN", "program": "dft", "known_error": "On compounds of Ce, Yb and the actinides in our tests, it told rightly whether a magnet has a net moment or is an antiferromagnet in 29 of 41, and gave moments to 30 of 43 that have no magnetic order."}, "notes": ["The moments are spins alone, and a site's is that within a sphere whose radius is about 0.4 of its atom's shortest bond.", "The values with spin–orbit coupling rest on a further run, with no atom moved and the spins started along c. All the others leave it out. A small change in an actinide's spin doesn't show that the coupling matters little.", "A partly filled 5f shell has several states in r²SCAN, and a calculation can end in one that is up to 0.1 eV per atom above the lowest, with another gap and another ranking of the magnetic orders.", "The moments on plutonium are the spins alone, without the orbital moment, which opposes the spin and is usually as large or larger. The real moments on plutonium, and their order, may be quite different, or they may vanish.", "r²SCAN puts the filled 5f levels of plutonium too high and the empty ones too low, so the real gap may be much wider than r²SCAN's, as it was by 1.5 to 2 eV in our tests of three dioxides.", "The ground state's two gaps alone don't show whether spin–orbit coupling has inverted the bands.", "With spin–orbit coupling a gap in r²SCAN is usually too narrow, unless the bands are inverted, so it needn't be nearer the real one than the gap without."], "caution": "Some of these results are doubtful; see the notes after them.", "values": {"magnetic_order": "ferromagnetic", "kind_of_order_is_decided_in_this_method": false, "net_moment_μB_per_formula_unit": 4.0, "magnetisation_T": 0.31, "site_moments_μB": {"U": 0.07, "Pu": 3.62}, "with_spin_orbit": {"sizes_of_spin_moments_μB": {"Pu": 3.44}, "net_spin_moment_μB_per_formula_unit": 3.84}, "without_it_on_the_same_k_points": {"sizes_of_spin_moments_μB": {"Pu": 3.62}, "net_spin_moment_μB_per_formula_unit": 4.0}, "list_of_orders": [{"order": "spins opposed in none of the Pu–Pu pairs at 3.78 Å, all at 5.34 Å and none at 7.50 Å", "energy_meV_per_magnetic_atom": -0.1}, {"order": "parallel spins", "energy_meV_per_magnetic_atom": 0}, {"order": "spins opposed in none of the Pu–Pu pairs at 3.78 Å, all at 5.34 Å and all at 7.50 Å", "energy_meV_per_magnetic_atom": 1.0}, {"order": "spins opposed in none of the Pu–Pu pairs at 3.78 Å, none at 5.34 Å and all at 7.50 Å", "energy_meV_per_magnetic_atom": 1.2}, {"order": "spins opposed in all of the Pu–Pu pairs at 3.78 Å, all at 5.34 Å and none at 7.50 Å", "energy_meV_per_magnetic_atom": 8.8}]}, "structure": {"cell": {"a": 3.784, "b": 5.337, "c": 7.503}, "sites": [["Y", "2q", 0, 0, 0.2513], ["U", "1f", 0.5, 0.5, 0], ["Pu", "1h", 0.5, 0.5, 0.5], ["O", "2m", 0, 0.2678, 0], ["O", "2n", 0, 0.2539, 0.5], ["O", "4v", 0.5, 0.2613, 0.2334]], "relaxed_in": "r²SCAN", "starting_structure": "a calculated one from the Alexandria database"}, "ground_state": {"method": "r²SCAN", "program": "dft", "energy_above_hull_meV_per_atom": 11}, "notes_on_the_results": {"notes": ["By their coarse meshes of k-points, the list's energies can be several meV off.", "The crystal's relaxation began in space group P2/m with 12 atoms in the primitive cell, and ended within 0.03 Å of the higher symmetry of space group Pmmm.", "The magnetic order is undecided, since the lowest states are too close to rank with confidence. One of them has opposed spins and no net moment, and the values are for another.", "No state is clearly lower than this one, of those found from nine collinear starts. The list's distances and energies, per Pu, are from rougher runs with fewer k-points, on the structure relaxed from parallel spins. With the two compared states relaxed and with the full k-points, the best other state lies 0.1 meV per Pu lower. That is so slight that parallel spins are shown by convention. The list leaves out further states, from +4.5 up.", "A run with spin–orbit coupling can settle in several states, so it was started both afresh and from the saved density of a run without the coupling. The start from the density gives the values with the coupling, since it ended 31 meV per Pu atom below the fresh start, which had no gap, or one under 0.05 eV. These starts can't rule out a still lower state. Each run that read the density was on the DFT code, and its time includes a repeat of the run that saved it."]}}